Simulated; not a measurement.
{"formula": "C8H16N6NiO4", "space_group": "P2_1/c", "property": "spin–orbit splittings at the band edges", "method": {"name": "r²SCAN with spin–orbit coupling", "program": "dft", "known_error": "In our tests on 11 semiconductors with no atom heavier than tellurium, r²SCAN's split-off energies were typically 5% under the measured ones (in Carrier and Wei, arXiv:cond-mat/0403409), while its gaps are usually too narrow, and its spin splittings have had only one test against measurement (Sakano et al., arXiv:1205.3005)."}, "notes": ["The bands, and so the gap, were made self-consistent with spin–orbit coupling, with no atom moved.", "The crystal has an inversion, which with time reversal keeps every level twofold, so no band's spins are split.", "Coordinates of k are in the reciprocal axes of the conventional cell.", "The remaining notes are on the crystal's structure and ground state.", "In a crystal of molecules, the gap in r²SCAN+rVV10 was typically 35 to 45% narrower than by G₀W₀ in our tests."], "values": {"r²SCAN_gap_without_the_coupling_eV": 2.35, "r²SCAN_gap_with_the_coupling_eV": 2.34, "valence_top_at": "zone-boundary point k = (0.5, 0, 0)", "conduction_bottom_at": "near k = (0.5, 0.25, 0)", "valence_spin_splitting_meV": 0, "valence_spin_splitting_coefficient_α_eV_Å": 0, "conduction_spin_splitting_meV": 0, "conduction_spin_splitting_coefficient_α_eV_Å": 0}, "structure": {"cell": {"a": 9.629, "b": 5.939, "c": 13.593, "beta": 130.28}, "sites": [["Ni", "2a", 0, 0, 0], ["C", "4e", 0.1495, 0.1369, 0.6775], ["C", "4e", 0.2382, 0.1429, 0.5573], ["C", "4e", 0.2709, 0.6705, 0.3236], ["C", "4e", 0.4663, 0.6247, 0.1223], ["O", "4e", 0.1588, 0.0285, 0.7696], ["O", "4e", 0.3441, 0.0506, 0.5353], ["N", "4e", 0.0533, 0.1776, 0.1325], ["N", "4e", 0.144, 0.1804, 0.987], ["N", "4e", 0.242, 0.0454, 0.6467], ["H", "4e", 0.0072, 0.1347, 0.1792], ["H", "4e", 0.1624, 0.1437, 0.9231], ["H", "4e", 0.2284, 0.7115, 0.7473], ["H", "4e", 0.2498, 0.7429, 0.3864], ["H", "4e", 0.4137, 0.6265, 0.3785], ["H", "4e", 0.3904, 0.7277, 0.6124], ["H", "4e", 0.4524, 0.1633, 0.4053], ["H", "4e", 0.4469, 0.0649, 0.2784]], "relaxed_in": "r²SCAN+rVV10", "starting_structure": "a measured one from the Crystallography Open Database"}, "ground_state": {"method": "r²SCAN+rVV10", "program": "dft", "energy_above_hull_meV_per_atom": 186, "magnetic_order": "none"}, "notes_on_the_results": {"notes": ["Without the coupling, neither edge is a threefold level that lies clear of the other bands, so no split-off energy is given.", "The remaining notes are on the crystal's structure and ground state.", "Its volume ends 5% smaller than in the measured structure from which it began. The calculation leaves out thermal and zero-point expansion."]}, "run_times": {"this_property": ["r²SCAN single point, 2 runs (70 atoms): 12 s (18 k-points) and 42 s (72 k-points) on 16 vCPUs (Intel Xeon).", "r²SCAN single point with band energies, 2 runs (70 atoms, 18 k-points): 21 s (bands at 39 k-points) and 41 s (bands at 68 k-points) on 16 vCPUs (Intel Xeon).", "r²SCAN+SOC single point with band energies (70 atoms, 18 k-points, with a search for the band edges over many further k-points): 72 s on 16 vCPUs (Intel Xeon).", "Together these used 50 vCPU-minutes."]}}